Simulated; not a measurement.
{"formula": "BaCaZnP2", "space_group": "Cmc2_1", "property": "point defect", "of": {"defect": "Pr on Ca's site"}, "method": {"name": "HSE06 supercell at one k-point, with the atoms held where r²SCAN+rVV10 left them after a search in PBEsol, and corrected for its size, with the 4f electrons of Pr held in the core, as many as Pr³⁺ has", "program": "VASP 6.6.1, with our DFT code for the band gap and the permittivities, and pydefect 0.10.1 for the correction", "known_error": "This sort of defect wasn't checked systematically, but donors' levels deeper than 0.1 eV were 0.3 eV from measured ones on average, and anion vacancies' 0.5 eV; any level at which the 4f shell of Pr gains or loses an electron is missing, and so is any charge that needs one."}, "notes": ["Charges from +1 to −1 were calculated, in a supercell of 50 atoms whose images lie 10.9 Å apart. There, at one mean-value k-point, away from Γ, VASP relaxed ten defect structures with PBEsol, and then, with r²SCAN+rVV10, the best at each charge that the defect held. A relaxation stops, often at its first step in the second functional, once it is predicted to gain under 4 meV more in the first or 8 meV in the second, and that gain is counted. One that runs out of steps may have up to 50 meV left. The size correction (after Kumagai and Oba) uses a static permittivity of 15.6 to 18.4 by axis.", "Only the nearest neighbours are listed, so longer bonds may be left out.", "A shallow level's depth isn't the hybrid's own, since the model takes its mass and permittivity from the study in r²SCAN."], "caution": "Some of these results are doubtful; see the notes after them.", "structure": {"cell": {"a": 4.205, "b": 16.826, "c": 6.932}, "sites": [["Ba", "4a", 0, 0.2021, 0], ["Ca", "4a", 0, 0.0251, 0.2988], ["Zn", "4a", 0, 0.4114, 0.1404], ["P", "4a", 0, 0.1563, 0.5543], ["P", "4a", 0, 0.446, 0.5078]], "relaxed_in": "r²SCAN+rVV10", "starting_structure": "a calculated one from the Open Quantum Materials Database"}, "values": {"host_band_gap_eV": 1.19, "stable_charges": [1, 0], "transition_levels": [{"charges": "+1/0", "above_valence_band_eV": 1.18, "below_conduction_band_eV": 0.02, "kind": "shallow donor"}]}, "ground_state": {"method": "r²SCAN+rVV10", "program": "our DFT code", "energy_above_hull_meV_per_atom": 0, "magnetic_order": "none"}, "notes_on_the_results": {"notes": ["VASP then ran HSE06 on two of the defect's structures and on the perfect cell, with the atoms held. Those are the states that were stable in r²SCAN or might become so, and the hybrid hasn't tested any other charge. The valence-band top is the perfect cell's highest level, moved by r²SCAN's step from its k-point to the true top, and the gap of 1.2 eV is HSE06's by our DFT code.", "As the Fermi level rises through the gap, the defect's charge goes from +1 to 0. (+1/0) is shallow: no deeper state of its electron was found, and a hydrogen-like model with a calculated band mass of 0.34 free-electron masses binds it by roughly 0.016 eV. No negative state was found to be stable in the gap.", "Counting from the valence-band top, the study from r²SCAN+rVV10's energies, in the same gap, has (+1/0) shallow, about 0.016 eV from the conduction-band bottom by a hydrogen-like model.", "At a charge of +1, it has 5 P at 2.82 to 2.97 Å and 4 Zn at 3.12 to 3.38 Å, where Ca had 5 P at 2.83 to 2.95 Å and 4 Zn at 3.05 to 3.34 Å.", "The 4f electrons of Pr are held in the core, so any band edge, level or trapping that they would bring is left out. At a charge of −1 the extra electrons spread widely from each of the search's usual starting structures that settled in PBEsol, whose conduction band lies too low. So four distorted starting structures were relaxed again at a k-point where that band lies 0.26 eV higher. None gave a settled structure with those electrons localised in the gap. A DX centre isn't ruled out.", "The remaining notes are on the crystal's structure and ground state.", "At its size, the gap in r²SCAN+rVV10 is typically 20 to 40% too narrow, by our tests, and can be under half the real one."]}, "run_times": {"this_property": ["Our DFT code, r²SCAN single point, 2 runs (10 atoms): 11 s (48 k-points) and 21 s (162 k-points) on 4 vCPUs (AMD EPYC).", "Our DFT code, r²SCAN single point with band energies (10 atoms, 135 k-points, bands at 99 k-points): 15 s on 16 vCPUs (AMD EPYC).", "Our DFT code, r²SCAN single point with band energies (10 atoms, 135 k-points, bands at 8 k-points): 18 s on 4 vCPUs (AMD EPYC).", "Our DFT code, HSE06 single point (10 atoms, 80 k-points): 99 s on 16 vCPUs (AMD EPYC).", "Our DFT code, r²SCAN single point with band energies (10 atoms, 135 k-points, bands at 4 k-points): 17 s on 4 vCPUs (AMD EPYC).", "Our DFT code, r²SCAN DFPT Γ-point phonons, permittivity and Born charges with their ground state (10 atoms, 135 k-points, further k-points of its own for the field's response): 72 s on 16 vCPUs (AMD EPYC).", "pydefect, finite-size charge corrections, 10 runs: 1 to 3 s each on 4 vCPUs, summing to 17 s.", "Its runs, timed or not, include those on the perfect crystal, and the semilocal search for the defect's structures."]}}